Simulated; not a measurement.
{"formula": "Mg15Sn", "space_group": "P-6m2", "property": "plasma frequency and Fermi velocity", "method": {"name": "r²SCAN", "program": "The DFT code and BoltzTraP2 26.3.1", "known_error": "In our tests on 28 metals, its plasma frequencies missed the measured ones by 13% in the median and were mostly too high, most of all in the magnets Fe and FeSn, at 1.7 and 2.6 times the measured."}, "notes": ["BoltzTraP2 interpolated the bands from 2254 irreducible k-points. The sums over the Fermi surface are at 300 K, without spin–orbit coupling. The plasma frequency is Drude's, unscreened. All electrons are taken to have one mean free path λ, which isn't calculated. Correlations that make electrons heavier are left out."], "structure": {"cell": {"a": 6.346, "c": 10.352}, "sites": [["Mg", "1a", 0, 0, 0], ["Mg", "2h", "1/3", "2/3", 0.2483], ["Mg", "3j", 0.5007, 0.4993, 0], ["Mg", "3k", 0.4988, 0.5012, 0.5], ["Mg", "6n", 0.8328, 0.1672, 0.2502], ["Sn", "1b", 0, 0, 0.5]], "relaxed_in": "r²SCAN", "starting_structure": "a calculated one from the Materials Project"}, "values": {"plasma_frequency_eV": 5.36, "rms_fermi_velocity_1e5_m_per_s": 8.03, "resistivity_times_mean_free_path_1e-16_ohm_m2": 14.5, "lowest_plasma_frequency_eV": 5.3, "highest_plasma_frequency_eV": 5.38, "resistivity_times_mean_free_path_along_best_axis_1e-16_ohm_m2": 14.3, "resistivity_times_mean_free_path_along_worst_axis_1e-16_ohm_m2": 14.7}, "ground_state": {"method": "r²SCAN", "program": "dft", "energy_above_hull_meV_per_atom": 29, "magnetic_order": "none"}, "notes_on_the_results": {"notes": ["The plasma frequency is 5.38 eV in the ab plane and 5.30 along c, with a root mean square of 5.36. On their own k-mesh, these sums have 0.38 states per eV and atom at the Fermi level.", "The resistivity times λ is 14.3 × 10⁻¹⁶ Ω m² in the ab plane and 14.7 along c, with a harmonic mean of 14.5."]}, "run_times": {"this_property": ["r²SCAN single point with band energies, 12 runs (16 atoms, 144 k-points): from 11 s (bands at 30 k-points) to 92 s (bands at 1,127 k-points) on 16 vCPUs (AMD EPYC), summing to 9.2 min.", "BoltzTraP2, band interpolation and Boltzmann transport, 6 runs (16 atoms): from 8 s (9 bands, 30 irreducible k-points) to 78 s (10 bands, 2,254 irreducible k-points) on 4 vCPUs (AMD EPYC), summing to 2.4 min.", "Together these used 2.6 vCPU-hours."]}}